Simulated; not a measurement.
{"formula": "CrFe2Ni", "space_group": "Cmm2", "property": "Bader charges", "method": {"name": "r²SCAN, with Bader's analysis of the density", "program": "our DFT code", "known_error": "In our tests on over 100 crystals, our DFT code's and VASP's mean charges of an element differed by 0.01 e in the median, and by about 0.3 e at most, in perchlorates, where our DFT code's match a calculation with all the electrons."}, "notes": ["Sites are numbered by element in the order of the structure's list, and are given only where an element's atoms differ by 0.05 e or more.", "A Bader charge is not an oxidation state: in a salt it's usually smaller, and in an alloy it also counts how the atoms share the space.", "Our own script averages the atoms' charges, and gives any maximum of the density on a bond between two like atoms of a non-metal or metalloid to those atoms.", "Electrons between the atoms, as in an electride, count as an atom's unless the density has a maximum there.", "The remaining notes are on the crystal's structure and ground state.", "r²SCAN puts the magnetic metals Cr, Fe and Co too low in energy beside many of their compounds, so one that has been made can seem unstable, most of all where that element is among its competing phases.", "r²SCAN can give a metal moments that are too large, or that the real one lacks, and can choose the wrong order."], "caution": "The crystal's structure or ground state is in some doubt; see the notes after the results.", "values": {"mean_charges_e": {"Cr": 0.35, "Fe": 0.02, "Ni": -0.39}, "charges_of_unlike_sites_e": {"Fe1": 0.13, "Fe2": -0.09}, "mean_basin_volumes_Å3": {"Cr": 10.8, "Fe": 11.4, "Ni": 11.6}}, "structure": {"cell": {"a": 3.014, "b": 3.829, "c": 7.829}, "sites": [["Cr", "2a", 0, 0, 0], ["Fe", "2a", 0, 0, 0.488], ["Fe", "2b", 0, 0.5, 0.743], ["Ni", "2b", 0, 0.5, 0.2421]], "relaxed_in": "r²SCAN", "starting_structure": "a calculated one from the Alexandria database"}, "ground_state": {"method": "r²SCAN", "program": "our DFT code", "energy_above_hull_meV_per_atom": 189, "magnetic_order": "ferrimagnetic"}, "notes_on_the_results": {"notes": ["The remaining notes are on the crystal's structure and ground state.", "Another structure of this formula, one from Alexandria in space group I4/mmm, lies 99 meV per atom below the crystal."]}, "run_times": {"this_property": ["Our DFT code, r²SCAN single point with Bader charges (4 atoms, 4,608 k-points, spin-polarised): 36 s on 16 vCPUs (AMD EPYC)."]}}